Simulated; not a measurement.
{"film": "amorphous InGaZnO₄ (cooled at 270 K/ps)", "defect": "two H in an oxygen vacancy", "method": "Plane-wave PAW DFT in VASP 6.6.1, with the potentials In_d, Ga_d_GW, Zn, O and H, at 450 eV, in a periodic amorphous cell of about 72 metal atoms, made self-consistent at the one k-point (¼, ¼, ¼). Each run begins with a rough one in PBEsol, which in a charged cell gives a BRMIX warning, as it starts from neutral atoms. Every run is a single point at a structure that r²SCAN relaxed in our DFT code, in a cell that a learned potential had quenched. A defect's structure is a minimum from a search about one site. It needn't be the lowest there, nor its charge the stable one. The cell has one defect for about 100 O, and a uniform background cancels any charge. Its O are matched to the perfect film's by the least movement, which also names any vacant site, and a distance from the defect is from the nearest of that site and its H. r²SCAN and LAK are meta-GGAs, and HSE06 is a screened hybrid. A shift is a core electron's binding energy, as XPS sees it, less its element's mean in the perfect cell. An initial-state shift has no hole, and is that of the depth of r²SCAN's 1s level, for the metals too. A shift with the hole comes from the cost in total energy of taking an electron from one atom's O 1s, In 3d, Ga 2p or Zn 2p shell and out of the cell, while the valence electrons relax, without spin, and the atoms and the other core electrons are held. That cost less the 1s level's depth is set against its mean over eight O, or two atoms of that metal, drawn at random from the perfect cell, and the difference is added to the initial-state shift. A defect's cell is aligned with the perfect one on the levels of the half of the atoms that lie furthest from the defect. The atoms described are any hydroxyl's O, the nearest metal to any H on metal and, where electrons are trapped, the nearby metal or pair of metals whose spheres gain most s electrons in r²SCAN. Beside an H, those must also match the metals that hold the electrons in our DFT code. If that leaves no O or no metal, the most changed one is added, which is that within 4 Å whose 1s level the defect moves most, up or down. In, Ga and Zn count as bonded to O within 2.65, 2.35 and 2.5 Å, and to H within 2.45, 2.2 and 2.25, and H to O within 1.3.", "film's_making": "The film is modelled by 8 cubic, periodic and stoichiometric cells of 168 atoms, with no surface and no hydrogen of their own. A learned potential cooled each from a melt, at 270 K/ps from 1,900 to 700 K, at no pressure. r²SCAN relaxed the cells to zero pressure, though a cube keeps a shear stress of about 1 GPa, and aged them: it put a vacancy (neutral, and +2) or a proton at each O, or a hydride beside each metal atom, relaxed, undid that and relaxed again, and kept any form that was over 0.04 eV lower with no O–O or metal–metal bond. A wider search can still find lower ones. A sputtered or ALD film isn't made so, and its structure may differ.", "known_errors": "An initial-state shift can have the wrong sign beside a defect: in our first 450 or so defects, r²SCAN's hole added 0.4 to 1.0 eV at a hydroxyl, and took 0.3 to 1.0 eV from a metal with trapped electrons, 0.2 ± 0.1 from a hydride's metal and 0.1 ± 0.2 from an O beside a vacancy. Beside a charged defect that was alone, with no free carriers, the shifts would be roughly 0.2 eV higher for each positive charge and lower for each negative one, which can be 100% of them, and that isn't added. The few drawn atoms leave the zero of the shifts with a hole unsure by about 0.04 eV, or 8% of a shift of 0.5 eV. In five defects' cells, a cutoff of 600 eV or four k-points moved r²SCAN's shifts by at most 0.01 eV, or 2% of their mean size. Between gases, such shifts were within about 5% of those of PySCF with all electrons, though each metal had only two or three gases. No larger cell was tried, and no second code has repeated a film.", "lab_check": "Against hydroxyls' measured O 1s shifts in eight crystalline hydroxides and oxyhydroxides, r²SCAN's were 14% (0.16 eV) off on average, mostly too small, which passes our bar of 25%. LAK's and HSE06's were 12% off. In amorphous InGaZnO₄, ZnGa₂O₄ and ZnAl₂O₄, seven separations of O 1s from a metal's line, less the same in that metal's own oxide, were 92% (0.23 eV) off in r²SCAN, which misses that bar, though the sources themselves scatter by 0.1 to 0.3 eV. The shifts of metal–metal bonds in GaSe and InSe had the right sign and were 33% too small, but are too few for a test. No shift at a vacancy or a hydride was checked.", "series": "XPS shifts: pairs of H in oxygen vacancies in amorphous InGaZnO₄ (cooled at 270 K/ps)", "cell": {"name": "cell 8, site 125", "atoms_with_no_defect": "In24 Ga24 Zn24 O96", "side_Å": 12.96, "film's_density_g/cm³": 5.75}, "charge": "+2", "hydrogen_is": "one H on metal and a hydroxyl", "metals_about_the_vacant_site_in_the_perfect_film": "Zn3", "atoms_within_4_Å_of_the_defect_or_described_below,_by_their_numbers_in_this_cell,_xyz_in_Å": "the vacant site: 0.53 -0.04 -0.47; H 167: 0.00 0.00 0.00; H 168: 2.07 -1.19 1.96; O 101: 2.45 -1.49 1.11; Zn 68: -0.42 1.49 -0.45; Zn 52: -1.22 -1.22 0.09; O 96: 1.45 -0.19 3.75; O 114: 0.95 -3.12 2.78; Zn 70: 2.66 0.06 -1.84; In 18: 1.58 -3.40 0.73; In 20: 4.54 -1.44 0.94; O 142: -1.44 -1.51 -2.01; O 157: 3.75 -2.27 4.27; O 123: -2.14 1.43 -1.67; O 84: 0.44 2.60 -2.05; O 100: 1.85 -1.27 -3.02; O 141: -0.50 -3.08 0.30; Zn 71: -0.06 -1.28 -3.35; Zn 63: 2.22 -3.46 4.20; In 19: -0.16 -1.46 4.23; O 164: -0.14 3.19 0.43; O 78: -1.42 -1.50 2.54; O 158: -0.88 1.63 2.74; Ga 32: 0.82 1.50 3.44; O 134: -3.11 -1.15 0.55; In 9: 2.90 -0.68 5.31; O 160: 4.12 -0.18 -0.73; O 94: -2.82 2.05 1.04; O 107: 4.61 -3.60 0.78; O 147: 2.10 2.45 2.57; O 109: 5.15 0.89 1.60; Ga 38: -2.63 -0.21 -2.70; O 85: -0.89 0.49 -3.99; O 151: 1.33 -2.26 5.60; O 75: 5.90 -1.66 2.62; Ga 37: -1.07 2.26 -3.24; Ga 33: -1.45 3.24 1.81; O 72: 3.03 1.24 -3.32", "about_this_form": ["The perfect film here is a lower form of the cell, to which the search for this defect led, though the drawn atoms are the first form's."], "atoms": [{"line": "O 1s of atom 101", "is": "a hydroxyl's O", "neighbours_(and_how_many_O_each_metal_has)": "In at 2.10 Å (6 O), In at 2.13 Å (5 O); H at 0.977 Å", "from_the_defect_Å": 0.98, "in_the_perfect_film": "Zn at 1.91 Å (4 O), In at 2.03 Å (5 O), In at 2.06 Å (5 O)", "moved_from_there_Å": 0.34, "initial-state_shift_in_r²SCAN_eV": 0.72, "of_which_the_change_from_the_perfect_film_eV": 1.08, "shift_with_the_hole_eV": {"r²SCAN": 1.52, "LAK": 1.62, "HSE06": 1.56}}, {"line": "Zn 2p of atom 68", "is": "the nearest metal to an H on metal", "neighbours": "O at 1.93, 2.10 and 2.13 Å; H at 1.62 Å; nearest metal Zn at 2.87 Å", "from_the_defect_Å": 1.62, "in_the_perfect_film": "O at 1.81, 1.87 and 2.09 Å; nearest metal Ga at 2.86 Å", "moved_from_there_Å": 0.47, "initial-state_shift_in_r²SCAN_eV": 1.08, "of_which_the_change_from_the_perfect_film_eV": 0.49, "shift_with_the_hole_eV": {"r²SCAN": 0.82, "LAK": 0.82, "HSE06": 0.85}}], "other_atoms_within_4_Å": {"columns": "the atom (and its neighbours), its distance from the defect in Å, its initial-state shift in r²SCAN, and the change in that from the perfect film, in eV", "rows": ["Zn 52 (4 O and 1 H, was 4 O) 1.72 0.48 0.53", "O 96 (In2Ga, was In2GaZn) 2.14 0.00 -0.35", "O 114 (In3Zn, was In2GaZn) 2.38 -0.27 -0.09", "Zn 70 (3 O, was 4 O) 2.53 0.86 0.97", "In 18 (5 O) 2.57 0.18 0.40", "In 20 (6 O, was 5 O) 2.68 0.52 0.45", "O 142 (GaZn3) 2.89 0.08 0.18", "O 157 (In2Zn) 3.05 -0.14 0.09", "O 123 (Ga3Zn, was Ga3) 3.06 0.87 0.34", "O 84 (Ga2Zn2) 3.08 0.49 0.15", "O 100 (InZn3) 3.12 0.74 0.48", "O 141 (In2Zn2) 3.14 0.18 0.00", "Zn 71 (4 O) 3.19 -0.03 0.08", "Zn 63 (4 O) 3.19 0.07 0.29", "In 19 (6 O, was 5 O) 3.20 0.10 -0.12", "O 164 (Ga2Zn2) 3.22 -0.12 -0.08", "O 78 (In2GaZn, was In2Ga) 3.28 -0.22 -0.09", "O 158 (InGa2) 3.31 -0.52 -0.04", "Ga 32 (4 O) 3.32 -0.29 -0.22", "O 134 (Ga2Zn) 3.36 -0.19 -0.07", "In 9 (6 O) 3.49 -0.02 0.17", "O 160 (InGaZn) 3.53 0.07 0.48", "O 94 (InGa2) 3.64 -0.20 0.13", "O 107 (InZn2) 3.69 0.01 0.22", "O 147 (InGaZn) 3.70 0.13 -0.13", "O 109 (In2GaZn, was InGaZn) 3.74 0.71 0.19", "Ga 38 (5 O) 3.77 0.32 0.14", "O 85 (InGa2Zn) 3.84 0.19 0.05", "O 151 (In2GaZn, was In2Ga) 3.86 0.30 0.55", "O 75 (InGa2) 3.91 0.60 0.03", "Ga 37 (5 O) 3.94 0.28 0.14", "Ga 33 (5 O) 3.98 -0.44 -0.03", "O 72 (InZn3) 3.99 0.06 0.37"]}, "initial-state_shifts_in_r²SCAN_of_the_cell's_94_O_other_than_a_hydroxyl's": {"mean_change_from_the_perfect_film_of_the_21_within_4_Å_eV": 0.12, "greatest_eV": {"here": 1.06, "at_the_same_sites_in_the_perfect_film": 1.12}, "number_over_+0.8_eV": {"here": 3, "at_the_same_sites_in_the_perfect_film": 1}}, "rough_addition_to_the_shifts_beside_the_defect_if_it_were_alone,_with_no_background_or_free_carriers,_as_a_point_charge_in_the_film's_calculated_static_permittivity_eV": 0.42, "mean_seconds_for_one_hole_on_16_vCPUs,_with_the_last_two_starting_from_r²SCAN's_orbitals": {"the start in PBEsol": 202, "r²SCAN": 328, "LAK": 402, "HSE06": 2473}, "run_times": ["r²SCAN ground state, with core levels and field gradients, in VASP, 2 runs (168 to 169 atoms): 785 to 869 s each on 16 vCPUs (AMD EPYC, Intel Xeon).", "single points with a core hole in r²SCAN, then LAK, then HSE06, in VASP, 2 runs (169 atoms): 3,246 to 3,566 s each on 16 vCPUs (AMD EPYC).", "LAK ground state, with core levels and field gradients, in VASP (169 atoms): 1,102 s on 16 vCPUs (Intel Xeon).", "HSE06 ground state, with core levels and field gradients, in VASP (169 atoms): 3,591 s on 16 vCPUs (AMD EPYC)."]}